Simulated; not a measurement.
{"formula": "Mg14ZnCoO16", "space_group": "Pmmm", "property": "refractive index and optical absorption", "method": {"name": "r²SCAN+U by independent particles, moved to HSE06's gap, without excitons, local fields, phonons or spin–orbit coupling", "program": "dft", "known_error": "We have no test on magnets, and in our tests on 54 other crystals with direct gaps over 1.2 eV, it missed the refractive index measured below the gap by 3% on average."}, "notes": ["In a magnet one shift for all transitions is crude, and those within an ion's own shell, which colour many such crystals, are missing. Its magnetic order, with its orbitals, has less symmetry than the given structure, and so adds to any difference between polarisations. Domains, or warmth, would average that part out.", "The onsets share the error of HSE06's gap. In our tests on 44 magnetic insulators of 3d metals, HSE06 missed the measured gap, mostly an edge of absorption, by 0.7 eV on average, and was usually too wide.", "The remaining notes are on the crystal's structure and ground state.", "In our tests on oxides, the gap in r²SCAN with a U missed measured ones by 0.5 eV on average, and was about as often too wide as too narrow.", "r²SCAN+U can choose the wrong magnetic order, or give one to a crystal that really has none."], "structure": {"cell": {"a": 4.212, "b": 8.425, "c": 8.428}, "sites": [["Mg", "1a", 0, 0, 0], ["Mg", "1e", 0, 0.5, 0], ["Mg", "2o", 0.5, 0.25, 0], ["Mg", "2p", 0.5, 0.25, 0.5], ["Mg", "2s", 0.5, 0, 0.2502], ["Mg", "2t", 0.5, 0.5, 0.2503], ["Mg", "4u", 0, 0.2501, 0.2502], ["Zn", "1c", 0, 0, 0.5], ["Co", "1g", 0, 0.5, 0.5], ["O", "1b", 0.5, 0, 0], ["O", "1d", 0.5, 0, 0.5], ["O", "1f", 0.5, 0.5, 0], ["O", "1h", 0.5, 0.5, 0.5], ["O", "2m", 0, 0.25, 0], ["O", "2n", 0, 0.2499, 0.5], ["O", "2q", 0, 0, 0.2467], ["O", "2r", 0, 0.5, 0.2467], ["O", "4v", 0.5, 0.25, 0.2508]], "relaxed_in": "r²SCAN+U (U = 2.3 eV on Co)", "starting_structure": "a calculated one from the Materials Project"}, "values": {"refractive_index_at_long_wavelengths": 1.72, "electronic_permittivity": 2.97, "refractive_index_at_589_nm": 1.74, "refractive_index_at_589_nm_by_polarisation": {"along a": 1.75, "along b": 1.74, "along c": 1.73}, "birefringence_at_long_wavelengths": 0.011, "birefringence_at_589_nm": 0.013, "abbe_number": 60, "onset_of_direct_absorption_at_1_per_μm_eV": 5.76, "onset_above_band_gap_eV": 1.19, "onset_of_direct_absorption_at_10_per_μm_eV": 6.45, "direct_absorption_at_589_nm_per_μm": 0, "efficiency_of_an_ideal_solar_cell_0.5_μm_thick_by_direct_absorption_percent": 0.0}, "ground_state": {"method": "r²SCAN+U", "program": "dft", "energy_above_hull_meV_per_atom": 6, "magnetic_order": "antiferromagnetic"}, "notes_on_the_results": {"notes": ["Every transition is moved up by 1.29 eV, which makes the least direct gap 4.61 eV, as in HSE06. The band gap in HSE06 is 4.57 eV, and without phonons nothing is absorbed between the two. The calculated cell, of 64 atoms, is nearly 32 copies of a smaller one, whose bands it folds together, so the least direct gap here may be an indirect gap of that smaller cell.", "The transition across r²SCAN+U's least direct gap is forbidden or nearly so: its Kane energy 2|p|²/m is under 0.01 eV. The first transition at that point whose mean Kane energy is 1 eV or more lies 1.84 eV higher.", "Direct absorption that is under 1 per μm, but can still matter in a thick piece, begins at the least direct gap of 4.61 eV.", "Some polarisation reaches 1 per μm at 5.62 eV, and at 6.27 eV all of them do, a spread of 0.65 eV. By axis, it is first reached at 5.73 eV along a, 5.79 eV along b and 6.27 eV along c.", "Up to 12 eV, the mean ε₂, smoothed by 0.1 eV, has a peak of 2.9 at 11.3 eV."]}, "run_times": {"this_property": ["HSE06 single point with band energies (64 atoms, 12 k-points, bands at 6 k-points, spin-polarised): 2.0 min on 32 vCPUs (AMD EPYC).", "r²SCAN+U single point with independent-particle optics (64 atoms, 72 k-points, 424 bands, k·p interpolation between the k-points, spin-polarised): 5.7 min on 16 vCPUs (AMD EPYC).", "r²SCAN+U single point with independent-particle optics (64 atoms, 72 k-points, 1 k-point for the optics, 98 empty bands, spin-polarised): 4.4 min on 16 vCPUs (AMD EPYC).", "Together these used 3.8 vCPU-hours."]}}